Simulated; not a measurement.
{"material": "amorphous Sc₀.₇Si₀.₃O₁.₆₅ on GaN", "family": "amorphous insulators on GaN and silicon carbide", "design": {"channel": "GaN", "host": "Sc", "guest": "Si", "share": 0.3, "nitrogen": 0}, "what": "one cell of amorphous Sc₀.₇Si₀.₃O₁.₆₅", "formula": "Sc28O66Si12", "method": "Quenched from the melt with the learned potential PET-MAD, which also gave the vibrations, and relaxed with its cell in r²SCAN (our DFT code). The gap with vibrations is from one snapshot, so its difference from the gap at rest is noisy. A gap is at Γ. It passes over one filled level for every 20 anions, and up to as many empty ones that are spread over fewer than ten atoms. Our DFT code is version 0.2.0, and VASP is version 6.6.1, in our patched build r10. PET-MAD gives forces in two ways, as the gradient of its energy and by a quicker direct prediction, which needn't agree with it. This cell was quenched with the gradient, and the glasses in the method's own check against measurements with the direct forces. The optical permittivity is from r²SCAN in VASP.", "check_against_measurements": {"summary": "Barriers for holes were compared with 18 photoemission values from three groups, mostly of simple oxides on GaN. A change of insulator within one group's values was 0.63 eV off, against 1.03 eV for predicting no change, but among the metal oxides alone it was hardly better than predicting no change. Barriers for electrons failed the same check (1.6 eV off, no better than no change), and oxynitrides, the interface's own dipole and the other properties are unchecked.", "properties": {"barrier for holes": {"bar": "missed, with an error in a change of 0.63 eV, where 0.5 was allowed and predicting no change gives 1.03", "least_change_taken_as_resolved": "0.65 eV"}}, "failed": {"barrier for electrons": "an error in a change of 1.63 eV, against a bar of 0.50 and 1.60 for predicting no change"}}, "known_limit": "Against 12 measured cases on GaN and SiC, ten of this method's conduction edges were within about 0.8 eV, as often high as low. MgO's was about 3 eV too low, and that of an oxide of Al and Ti 1.5 eV too high. So a change in the barrier for electrons between insulators was no better than predicting none.", "caveats": ["By our own rule, a cell is partly crystallised if its cations' strongest Bragg peak is over half a perfect crystal's. Glassy ones have 0.15 to 0.4 of it, and some lie between.", "The hybrid's gaps of these glasses can miss those of real films by about 2 eV either way. Silica's is 9.9 eV against a measured 8.9 (Afanas'ev and Stesmans, 2000), and MgO's barriers on GaN are 2.3 eV for holes and 0.1 for electrons, against a measured 1.2 and 2.8 (Supardan and colleagues, 2019)."], "quench_ps": 14.1, "partly_crystallised": false, "density_g_cm3": 3.207, "optical_permittivity_zz": 3.426, "gap_ev": {"r2scan": 4.606, "hse06": 5.889, "dielectric_dependent_pbe0": 7.094, "dielectric_dependent_pbe0_with_vibrations": 6.688}, "cations": {"Sc": {"anions_around": 5.607, "median_bond_angstrom": 2.106}, "Si": {"anions_around": 4.083, "median_bond_angstrom": 1.634}}, "largest_force_left_ev_angstrom": 0.024, "structure_from_learned_potential": {"lattice_angstrom": [[11.074, 0.0, 0.0], [0.0, 11.074, 0.0], [0.0, 0.0, 11.074]], "sites_fractional": [["O", 0.1281, 0.6872, 0.0432], ["O", 0.9246, 0.4849, 0.7283], ["O", 0.2861, 0.4356, 0.3963], ["O", 0.6385, 0.0614, 0.8667], ["O", 0.7024, 0.5365, 0.6424], ["O", 0.1272, 0.4407, 0.1891], ["Sc", 0.6035, 0.6175, 0.8071], ["Sc", 0.1935, 0.5662, 0.3036], ["Sc", 0.0849, 0.3953, 0.7816], ["Sc", 0.5227, 0.2744, 0.2088], ["Sc", 0.654, 0.8945, 0.7392], ["Sc", 0.0225, 0.5683, 0.571], ["Sc", 0.8614, 0.5196, 0.3405], ["O", 0.4046, 0.3965, 0.1643], ["O", 0.8817, 0.7063, 0.5722], ["O", 0.0499, 0.9009, 0.8141], ["Sc", 0.2547, 0.3604, 0.0608], ["O", 0.8709, 0.4491, 0.5065], ["O", 0.205, 0.2041, 0.1555], ["Sc", 0.6448, 0.2357, 0.7762], ["O", 0.5182, 0.5263, 0.4113], ["O", 0.7863, 0.2564, 0.9039], ["Si", 0.5998, 0.6343, 0.3526], ["Sc", 0.4656, 0.5593, 0.111], ["O", 0.1256, 0.4547, 0.9522], ["O", 0.7933, 0.8911, 0.2988], ["O", 0.2102, 0.9601, 0.9908], ["O", 0.4164, 0.7324, 0.0325], ["O", 0.6571, 0.2589, 0.3411], ["Si", 0.2945, 0.177, 0.8093], ["Si", 0.1945, 0.9283, 0.8505], ["Sc", 0.069, 0.265, 0.2521], ["O", 0.1091, 0.4147, 0.5922], ["Sc", 0.7122, 0.4137, 0.9705], ["O", 0.2927, 0.2084, 0.9488], ["O", 0.8713, 0.1266, 0.3469], ["O", 0.3917, 0.4258, 0.5904], ["O", 0.281, 0.9449, 0.2209], ["Sc", 0.2977, 0.0759, 0.368], ["O", 0.3835, 0.9264, 0.4383], ["O", 0.4366, 0.167, 0.7623], ["O", 0.5065, 0.1861, 0.0415], ["Si", 0.7366, 0.6802, 0.592], ["Sc", 0.7546, 0.6597, 0.0814], ["O", 0.3473, 0.6298, 0.2335], ["Si", 0.9114, 0.9242, 0.8696], ["O", 0.7239, 0.6357, 0.4331], ["Sc", 0.819, 0.9308, 0.1163], ["O", 0.8519, 0.5238, 0.0013], ["O", 0.6384, 0.7918, 0.5703], ["Sc", 0.2371, 0.3098, 0.531], ["O", 0.6739, 0.3465, 0.124], ["O", 0.3559, 0.1521, 0.5359], ["Si", 0.4659, 0.1175, 0.6237], ["O", 0.5315, 0.7639, 0.3483], ["O", 0.7242, 0.0206, 0.485], ["O", 0.6373, 0.5902, 0.2185], ["O", 0.5155, 0.98, 0.6331], ["O", 0.4206, 0.135, 0.2608], ["O", 0.0227, 0.5933, 0.3909], ["Sc", 0.2831, 0.6944, 0.6641], ["O", 0.7332, 0.7225, 0.7427], ["O", 0.2644, 0.8054, 0.8141], ["O", 0.5606, 0.806, 0.8631], ["O", 0.6184, 0.578, 0.9841], ["O", 0.9076, 0.0476, 0.9487], ["Sc", 0.5625, 0.9088, 0.4613], ["Sc", 0.7313, 0.2093, 0.4868], ["Sc", 0.39, 0.4475, 0.7733], ["Si", 0.8167, 0.4381, 0.6407], ["O", 0.2471, 0.2952, 0.7368], ["O", 0.1591, 0.2044, 0.4003], ["Sc", 0.0185, 0.5397, 0.067], ["Si", 0.9184, 0.1987, 0.9457], ["O", 0.6534, 0.8148, 0.0844], ["Sc", 0.9778, 0.8477, 0.6255], ["O", 0.9051, 0.3651, 0.2728], ["Sc", 0.3333, 0.0848, 0.0963], ["O", 0.2205, 0.5574, 0.7619], ["O", 0.7752, 0.2993, 0.6548], ["O", 0.3632, 0.4952, 0.9594], ["Sc", 0.9729, 0.7773, 0.3205], ["Si", 0.8397, 0.9915, 0.3955], ["O", 0.2335, 0.0474, 0.7722], ["Sc", 0.1506, 0.8509, 0.1303], ["O", 0.8429, 0.9339, 0.7401], ["O", 0.442, 0.617, 0.7377], ["O", 0.9411, 0.2264, 0.0887], ["O", 0.8625, 0.8264, 0.9659], ["O", 0.7062, 0.0755, 0.1051], ["O", 0.894, 0.6524, 0.2038], ["O", 0.1546, 0.7582, 0.2972], ["Si", 0.3869, 0.5123, 0.4725], ["O", 0.5862, 0.1973, 0.5986], ["O", 0.5814, 0.3983, 0.8231], ["O", 0.3255, 0.6475, 0.4864], ["Sc", 0.3407, 0.7918, 0.3257], ["Sc", 0.2583, 0.6394, 0.9282], ["Sc", 0.7928, 0.2401, 0.2072], ["O", 0.1115, 0.7341, 0.6086], ["O", 0.4901, 0.9656, 0.0284], ["O", 0.0172, 0.2423, 0.8508], ["Si", 0.5939, 0.0757, 0.0072], ["O", 0.9551, 0.9235, 0.461], ["O", 0.9903, 0.8999, 0.1811], ["Si", 0.5278, 0.8226, 0.0048]]}, "structure_after_r2scan": {"lattice_angstrom": [[11.032, 0.092, -0.187], [0.092, 11.014, -0.109], [-0.187, -0.109, 11.306]], "sites_fractional": [["O", 0.1155, 0.6977, 0.0317], ["O", 0.9266, 0.4782, 0.731], ["O", 0.2901, 0.4226, 0.3943], ["O", 0.64, 0.0611, 0.8681], ["O", 0.7024, 0.531, 0.648], ["O", 0.1299, 0.4559, 0.1847], ["Sc", 0.596, 0.6143, 0.8194], ["Sc", 0.2008, 0.5739, 0.3163], ["Sc", 0.0833, 0.3882, 0.7764], ["Sc", 0.5268, 0.2801, 0.2065], ["Sc", 0.6438, 0.8875, 0.7534], ["Sc", 0.0309, 0.5692, 0.5823], ["Sc", 0.871, 0.5226, 0.3522], ["O", 0.406, 0.3991, 0.1505], ["O", 0.8802, 0.6993, 0.6005], ["O", 0.0484, 0.9136, 0.8029], ["Sc", 0.2526, 0.3695, 0.0527], ["O", 0.8753, 0.4528, 0.5122], ["O", 0.2073, 0.2185, 0.1407], ["Sc", 0.6492, 0.2355, 0.7721], ["O", 0.5197, 0.5204, 0.425], ["O", 0.7876, 0.2614, 0.9015], ["Si", 0.6011, 0.6238, 0.3655], ["Sc", 0.4585, 0.5646, 0.1097], ["O", 0.1192, 0.4688, 0.944], ["O", 0.7999, 0.8826, 0.2833], ["O", 0.208, 0.9668, 0.9825], ["O", 0.4345, 0.7596, 0.0883], ["O", 0.6575, 0.2627, 0.3429], ["Si", 0.2987, 0.1763, 0.8061], ["Si", 0.1943, 0.9297, 0.8454], ["Sc", 0.0796, 0.2809, 0.2433], ["O", 0.1026, 0.4015, 0.587], ["Sc", 0.7054, 0.4098, 0.9793], ["O", 0.2989, 0.215, 0.9416], ["O", 0.8576, 0.1188, 0.3569], ["O", 0.3935, 0.4108, 0.5917], ["O", 0.2792, 0.9588, 0.2034], ["Sc", 0.3034, 0.0775, 0.3543], ["O", 0.3846, 0.9225, 0.4127], ["O", 0.4392, 0.1694, 0.7583], ["O", 0.5167, 0.1992, 0.036], ["Si", 0.7345, 0.6744, 0.6093], ["Sc", 0.7444, 0.6485, 0.1064], ["O", 0.3528, 0.6195, 0.2433], ["Si", 0.9124, 0.9332, 0.8629], ["O", 0.7276, 0.6321, 0.4445], ["Sc", 0.8282, 0.9311, 0.1062], ["O", 0.8425, 0.5232, 0.0119], ["O", 0.6326, 0.7829, 0.5848], ["Sc", 0.2339, 0.302, 0.5256], ["O", 0.6828, 0.3476, 0.1325], ["O", 0.3548, 0.1434, 0.5327], ["Si", 0.4632, 0.1099, 0.6249], ["O", 0.5356, 0.7556, 0.3544], ["O", 0.7086, 0.0038, 0.4697], ["O", 0.6356, 0.58, 0.2324], ["O", 0.5022, 0.968, 0.6389], ["O", 0.4222, 0.143, 0.2495], ["O", 0.0289, 0.605, 0.4033], ["Sc", 0.2827, 0.6959, 0.6599], ["O", 0.7235, 0.7175, 0.7595], ["O", 0.2574, 0.7994, 0.8164], ["O", 0.5446, 0.7999, 0.878], ["O", 0.6087, 0.5758, 0.9956], ["O", 0.9107, 0.056, 0.9442], ["Sc", 0.5538, 0.8966, 0.4716], ["Sc", 0.7249, 0.1977, 0.4838], ["Sc", 0.3906, 0.4419, 0.7687], ["Si", 0.8191, 0.4342, 0.6394], ["O", 0.2456, 0.2916, 0.7332], ["O", 0.1627, 0.202, 0.3853], ["Sc", 0.0132, 0.5521, 0.0699], ["Si", 0.9212, 0.2056, 0.9495], ["O", 0.6719, 0.8167, 0.0797], ["Sc", 0.9714, 0.8502, 0.6251], ["O", 0.9138, 0.3646, 0.2843], ["Sc", 0.3344, 0.0939, 0.0883], ["O", 0.2034, 0.5552, 0.7407], ["O", 0.7745, 0.2955, 0.6481], ["O", 0.3549, 0.5124, 0.9531], ["Sc", 0.9859, 0.783, 0.3142], ["Si", 0.8279, 0.9793, 0.3887], ["O", 0.2421, 0.0439, 0.7697], ["Sc", 0.1455, 0.8606, 0.1169], ["O", 0.8323, 0.9351, 0.7392], ["O", 0.4377, 0.61, 0.7344], ["O", 0.9415, 0.2349, 0.091], ["O", 0.8777, 0.8353, 0.9576], ["O", 0.7166, 0.0811, 0.1025], ["O", 0.9025, 0.6494, 0.2082], ["O", 0.165, 0.7607, 0.2776], ["Si", 0.3877, 0.4988, 0.4782], ["O", 0.5887, 0.1786, 0.6009], ["O", 0.5779, 0.3981, 0.8233], ["O", 0.3146, 0.6283, 0.4944], ["Sc", 0.3625, 0.8006, 0.2749], ["Sc", 0.2201, 0.6258, 0.9081], ["Sc", 0.7997, 0.2397, 0.2168], ["O", 0.1115, 0.7439, 0.6076], ["O", 0.5012, 0.9766, 0.0329], ["O", 0.0218, 0.2459, 0.8608], ["Si", 0.6018, 0.0848, 0.006], ["O", 0.9438, 0.9124, 0.4593], ["O", 0.9951, 0.9121, 0.1817], ["Si", 0.5358, 0.8312, 0.0186]]}, "run_times": ["r²SCAN and HSE06 on the channel's crystal in our DFT code (4 atoms): 11 s on 16 vCPUs (Intel Xeon).", "melt and quench of the insulator on the channel with PET-MAD, 10 runs (291 atoms): 1,056 to 1,921 s each on 16 vCPUs (AMD EPYC, Intel Xeon).", "r²SCAN relaxation of the stack in our DFT code, 10 runs (381 atoms): 415 to 1,038 s each on 16 vCPUs (AMD EPYC, Intel Xeon).", "melt, quench and vibrations of the glass with PET-MAD, on its energy's gradient, 6 runs (106 atoms): 4,862 to 5,026 s each on 4 vCPUs (AMD EPYC).", "r²SCAN relaxation of the glass in our DFT code, 6 runs (106 atoms): 108 to 220 s each on 16 vCPUs (AMD EPYC, Intel Xeon).", "levels of the glass in our DFT code, once with HSE06 and twice with dielectric-dependent PBE0, 6 runs (106 atoms): 182 to 493 s each on 16 vCPUs (AMD EPYC, Intel Xeon)."]}